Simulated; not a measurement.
{"formula": "Sc2RuCu", "space_group": "Fm-3m", "property": "optical response and colour of a metal", "method": {"name": "r²SCAN", "program": "dft", "known_error": "In our tests on 21 metals, its reflectance near 633 nm missed the measured one by 4 percentage points in the median, but by 19 to 28 in copper, TiN and AuAl₂, and in an earlier test by 38 in VN."}, "notes": ["The spectrum is that of independent particles, without local fields or spin–orbit coupling. The free electrons' damping isn't calculated, but taken as 0.1 eV. The transitions between bands are smeared by 0.1 eV, and their lifetimes, which would smooth peaks and dips, are left out.", "A reflectance is a flat surface's at normal incidence, and the colour is that of its mirror reflection in daylight. They and ε are means over polarisations. The film is free-standing and has that mean ε, and the sunlight is AM1.5G. The sphere is far smaller than the wavelength, and a value for a range is a mean over photon energy.", "r²SCAN puts the filled d bands of Cu too high, so any transitions from them begin too low, in a true metal by some tenths of an eV.", "The lowest plasmon is taken as the first energy at which ε₁ rises through zero with an ε₂ under 2, or under 5 if that zero is sharp. The strongest peak of energy loss can lie far higher. Over 8 eV ε₁ often grazes zero, so the plasmon can be many eV wide, and another zero could have counted. Its energy hasn't been tested against measurement."], "structure": {"cell": {"a": 6.419}, "sites": [["Sc", "8c", 0.25, 0.25, 0.25], ["Ru", "4a", 0, 0, 0], ["Cu", "4b", 0.5, 0.5, 0.5]], "relaxed_in": "r²SCAN", "starting_structure": "a calculated one from the Open Quantum Materials Database"}, "values": {"unscreened_plasma_energy_of_free_electrons_eV": 5.4, "lowest_plasmon_eV": 12.95, "interband_onset_eV": null, "reflectance_percent": {"450 nm": 42, "550 nm": 47, "633 nm": 49, "650 nm": 50}, "permittivity_at_633_nm": {"ε1": -1.4, "ε2": 13}, "interband_ε2": {"0.5 eV": 12, "0.75 eV": 30, "1 eV": 41, "1.25 eV": 31, "1.5 eV": 25, "2 eV": 13, "3 eV": 12, "5 eV": 9.4}, "plasmonic_quality_−ε1/ε2_at_633_nm": 0.11, "colour_CIELAB": {"L*": 75, "a*": 1, "b*": 5, "C*": 5}, "sunlight_absorbed_by_an_opaque_piece_percent": 41, "daylight_through_a_10_nm_film_percent": 33, "absorption_of_a_small_sphere_in_water_um2_per_um3": {"400 to 700 nm": 19, "700 to 1350 nm": 5.2}, "mean_interband_ε2_from_800_to_2500_nm": 31}, "ground_state": {"method": "r²SCAN", "program": "dft", "energy_above_hull_meV_per_atom": 15, "magnetic_order": "none"}, "notes_on_the_results": {"notes": ["The mean ε₁ first rises through zero at 2.32 eV, but with an ε₂ of 13 that is too damped to count as a plasmon. The lowest zero that is sharp, or has little loss, is the plasmon at 12.95 eV.", "Up to 8 eV, the mean ε₂ of the transitions between bands has local peaks of 41 at 1.0 eV and 18 at 4.6 eV. It is already over 1 at 0.3 eV, the lowest energy that is looked at, so no onset is given. A clear window, in which it stays under 1 just above the plasmon, is looked for only where the plasmon lies under 5 eV.", "The absorption of a small sphere of it in water has no strong, clear peak between 0.5 and 5 eV, but rises to 53 μm² per μm³ by 5 eV. The sphere's plasmon needs ε₁ near −3.5 and a small ε₂.", "The remaining notes are on the crystal's structure and ground state.", "The crystal lies 15 meV per atom above another structure of this formula, one from OQMD in space group P4/mmm."]}, "run_times": {"this_property": ["r²SCAN single point with independent-particle optics (4 atoms, 1,024 k-points, 66 bands, k·p interpolation between the k-points): 33 s on 4 vCPUs (AMD EPYC)."]}}